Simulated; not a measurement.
{"step": "OBO* → BO* + O*", "face": "Ir(211)", "about": "Part of a survey of atoms and small clusters of C, B, Si and P, some with N or O, which a precursor or co-reactant might leave in the thermal atomic layer deposition of Ir on itself. The slab was cut from the crystal at rev-vdW-DF2's lattice (a = 3.859 Å), and is 8.5 Å thick, with its lowest 50% of atoms held. It has (111) terraces three atoms wide, between (100) steps. In rev-vdW-DF2's tests of this slab with Cl, CO and an adatom, a finer k-mesh than the energies' moved an energy of adsorption by up to 0.008 eV (0.4%), a wider cell (where the site was the same) by 0.009 eV (0.5%), and more held layers by 0.02 eV (1.2%), where the percentages are of those energies' mean size.", "method": "Plane-wave PAW DFT in our DFT code. rev-vdW-DF2 made the structures and vibrations, from starts that learned potentials proposed, and r²SCAN+rVV10, optB88-vdW and RPBE are single points on those structures. optB88-vdW is close kin to rev-vdW-DF2, so their agreement shows little, and RPBE has no dispersion, so it binds large fragments too weakly. A star marks what is adsorbed. Each fragment is alone in its cell on a clean face, where a film that grows is crowded and rough. Energies are electronic, with no zero-point energy unless they say so. The slab is Ir72, with its lowest 36 atoms held, in a cell of 1.09 nm² by 25 Å, with a dipole correction. Its k-mesh is 2×2 shifted for structures and 3×3 shifted for energies, which are extrapolated from a Gaussian smearing of 0.2 eV. Each energy had a search for lower electronic states. rev-vdW-DF2's also tested for a magnet, and the other methods have spin only where it found one. Wavenumbers are with the slab held still, so by the reduced mass the stretch of a bond to one of its atoms is too low, by up to about half where that atom is much the lighter. Reactants and products are each at their lowest found, and apart, from runs that aren't among those timed here. Atoms count as bonded within 1.22 times the sum of their covalent radii plus 0.1 Å, and hollows of different stacking aren't told apart.", "search": "The learned potential PET-MAD began 18 scans and 40 guesses with the bonds half made, and refined the lowest, which it also tried at 24 other places. Another learned potential climbed from 32 copies of the lowest tops. DFT tried 2 of the lowest paths, and a lower one may exist. Moves between sites and conformers are taken to be faster than the step. One calculator jumped between all these structures, which is the likely cause of any warning on its trajectory's energy.", "known_errors": ["Against 15 barriers of small molecules on Ru, Rh, Ir and NiAl, derived from measurements (three are those of functionals that match molecular beams, one of them RPBE), the mean absolute error was 0.41 eV (46% of the mean size) in rev-vdW-DF2, 0.50 (55%) in r²SCAN+rVV10, 0.35 (39%) in optB88-vdW and 0.16 (18%) in RPBE. On average rev-vdW-DF2 put the 7 from the gas 0.56 eV (77%) too low, the 5 splittings on the surface 0.29 eV (31%) too low and the 3 recombinations 0.28 eV (22%) too high. In rev-vdW-DF2, 29 differences between them of over 0.2 eV (0.87 on average) were 58% off, and 86% had the right sign. So rev-vdW-DF2 missed our pass mark (0.2 eV and 25%, with differences under 50% off and 85% right in sign). RPBE met it. Trends between faces are barely tested. No measured case had a halogen, a precursor or a large ligand, or was on Mo or a silicide.", "No measured case had B, Si, P, a bare cluster or a C–C scission, and the error in an energy of formation grows with each atom.", "A random 162 steps were searched again on PET-MAD alone, about three times as hard and from another seed. In rev-vdW-DF2 its top was over 0.1 eV lower (about 14% of a typical barrier) in 24, and that much higher in 11. Only 10 of the lower ones were converged saddles that lead to the products, and those were at most 0.5 eV lower.", "As a test of the program alone, VASP made r²SCAN+rVV10 single points on the same structures for 1099 steps of smaller fragments without spin. Its barriers differed from our DFT code's by a mean 0.004 eV (0.6% of their mean size), and by at most 0.03."], "outcome": "The top is a saddle that was converged on DFT's forces, with a negative curvature along its mode. DFT relaxations from its two sides gave the structures before and after it. Those could stop at 0.05 eV/Å, so either may be a shelf and no true minimum.", "top_above_the_reactants_eV": {"rev-vdW-DF2": 1.07, "r²SCAN+rVV10": 1.06, "optB88-vdW": 1.17, "RPBE": 1.33, "range": "0.27 eV, 23% of their mean size (0.11 eV without RPBE)"}, "reaction_energy_eV": {"rev-vdW-DF2": 0.21, "r²SCAN+rVV10": 0.17, "optB88-vdW": 0.34, "RPBE": 0.46, "range": "0.29 eV, 98% of their mean size (0.17 eV without RPBE)", "signs": "agree"}, "rates": {"about": "By transition-state theory, at kT/h over the highest in free energy of the top and the two sides, with no tunnelling, diffusion or count of equivalent paths. Where two fragments meet, a constant is per site, and is to be multiplied by both coverages. The adsorbate's atoms vibrate harmonically on a rigid slab, with imaginary modes and those under 50 cm⁻¹ raised to that, which understates the entropy of what is loosely bound.", "°C": [200, 300, 400], "forward": {"rev-vdW-DF2_zero_point_change_to_the_top_eV": -0.05, "rev-vdW-DF2_prefactor_over_the_top_at_300_°C_per_s": "1.1e+12", "log10_rate_constant_per_s": {"rev-vdW-DF2": [1.1, 3.1, 4.4], "r²SCAN+rVV10": [1.2, 3.2, 4.5], "optB88-vdW": [0.1, 2.2, 3.7], "RPBE": [-1.6, 0.8, 2.5], "range": [2.8, 2.4, 2.0], "range_without_RPBE": [1.1, 1.0, 0.8]}}, "backward": {"rev-vdW-DF2_zero_point_change_to_the_top_eV": -0.01, "rev-vdW-DF2_prefactor_over_the_top_at_300_°C_per_s": "6.5e+12", "log10_rate_constant_per_s": {"rev-vdW-DF2": [3.7, 5.3, 6.4], "r²SCAN+rVV10": [3.3, 5.0, 6.2], "optB88-vdW": [4.0, 5.6, 6.7], "RPBE": [3.6, 5.3, 6.4], "range": [0.7, 0.6, 0.5], "range_without_RPBE": [0.7, 0.6, 0.5]}}}, "in_rev-vdW-DF2": {"apart": {"OBO*": "O to 1 Ir (×2); B to 2 Ir", "BO*": "B to 3 Ir; O to 2 Ir", "O*": "O to 2 Ir"}, "along_the_path": {"before": {"eV_against_the_top_on_the_structures_mesh": -0.95, "parting_O1–B2_Å": 1.42, "bonded": "O to 2 Ir; B to 3 Ir; O to 1 Ir"}, "top": {"eV_against_the_top_on_the_structures_mesh": 0.0, "parting_O1–B2_Å": 2.29, "bonded": "O to 2 Ir; B to 3 Ir; O to 1 Ir"}, "after": {"eV_against_the_top_on_the_structures_mesh": -0.02, "parting_O1–B2_Å": 2.62, "bonded": "O to 2 Ir; B to 3 Ir; O to 1 Ir"}}, "at_the_top": {"bonds_to_the_slab_Å": {"O1–Ir(s)": [1.94, 1.94], "B2–Ir(s)": [2.16, 2.17, 2.27], "O3–Ir(s)": [2.25]}, "own_bonds_Å": {"B2–O3": 1.29}, "bader_charge_e": -0.83, "bader_charges_e": {"O1": -0.79, "B2": 1.25, "O3": -1.28}, "work_function_eV": {"clean": 5.53, "with_it": 5.89}, "d_band_centre_of_the_bonded_atoms_when_clean_eV": -2.1, "largest_move_of_a_slab_atom_Å": 0.15, "wavenumbers_cm-1": "150i 179 244 253 286 417 421 536 1411", "structure_Å": "O1 0.00 0.00 1.27; B2 1.32 1.61 0.33; O3 1.88 2.30 1.28; Ir(s) 0.83 -1.30 0.10; Ir(s) -1.44 0.55 0.10; Ir(s) 0.08 2.28 -1.31; Ir(s) 2.22 0.53 -1.31; Ir(s) 2.62 3.21 -0.64"}}, "run_times": ["a search for a fragment's poses with the learned potential PET-MAD (75 atoms): 364 s on 16 vCPUs (AMD EPYC).", "a search for a step's saddles with the learned potential PET-MAD (75 atoms): 1,204 s on 16 vCPUs (AMD EPYC).", "rev-vdW-DF2 search for a saddle and its ends in our DFT code, with the learned potential PET-MAD choosing the steps, 2 runs (75 atoms): 470 to 1,477 s each on 16 vCPUs (AMD EPYC, Intel Xeon).", "rev-vdW-DF2 relaxation of a slab in our DFT code (72 atoms): 37 s on 16 vCPUs (AMD EPYC).", "rev-vdW-DF2 single point on a slab in our DFT code, with a search for lower electronic states, 3 runs (72 to 75 atoms): 23 to 1,376 s each on 16 vCPUs (AMD EPYC, Intel Xeon).", "r²SCAN+rVV10 single point on a slab in our DFT code, with a search for lower electronic states, 2 runs (72 to 75 atoms): 120 to 322 s each on 16 vCPUs (AMD EPYC, Intel Xeon).", "optB88-vdW single point on a slab in our DFT code, with a search for lower electronic states, 2 runs (72 to 75 atoms): 46 to 48 s each on 16 vCPUs (AMD EPYC).", "RPBE single point on a slab in our DFT code, with a search for lower electronic states, 2 runs (72 to 75 atoms): 37 to 479 s each on 16 vCPUs (AMD EPYC, Intel Xeon).", "searches for saddles and their ends with a learned potential, and not DFT (75 atoms): 9 s on one shared H100.", "rev-vdW-DF2 force constants of an adsorbate by finite differences in our DFT code (75 atoms): 320 s on 16 vCPUs (AMD EPYC)."]}